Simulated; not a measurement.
{"formula": "K2CeCuF8", "space_group": "P-1", "property": "effective masses", "method": {"name": "r²SCAN without spin–orbit coupling or phonons, as the bare bands' conductivity masses, averaged over each edge's carriers at 300 K", "program": "The DFT code and BoltzTraP2 26.3.1"}, "notes": ["A carrier's mass is the harmonic mean over directions.", "The distance to the next band is the least at one k-point, among the states within 0.1 eV of the edge.", "A density-of-states mass is that of one band with both spins which would hold as many carriers.", "The moments are held in their order, which a real crystal may have lost at 300 K. Another order, even of nearly the same energy, can halve or double a heavy mass.", "Values are capped at 50 mₑ. A heavier mass is only rough, and the interpolation's noise can make it far too light.", "Coordinates of k are in the reciprocal axes of the conventional cell.", "The remaining notes are on the crystal's structure and ground state.", "r²SCAN can choose the wrong magnetic order, or give one to a crystal that really has none."], "caution": "Some of these results are doubtful; see the notes after them.", "structure": {"cell": {"a": 4.03, "b": 5.963, "c": 8.025, "alpha": 83.18, "beta": 87.23, "gamma": 87.96}, "sites": [["K", "2i", 0.4704, 0.4553, 0.2753], ["Ce", "1a", 0, 0, 0], ["Cu", "1b", 0, 0, 0.5], ["F", "2i", -0.0001, 0.124, 0.264], ["F", "2i", 0.0315, 0.304, 0.8331], ["F", "2i", 0.3309, 0.7909, 0.458], ["F", "2i", 0.4934, 0.807, 0.962]], "relaxed_in": "r²SCAN", "starting_structure": "a calculated one from the Alexandria database"}, "values": {"electron_mass_mₑ": 20, "electron_masses_by_direction_mₑ": {"along a": 6.8, "at 7° from c": "over 50", "at 6° from the normal to the ac plane": "over 50"}, "electron_density_of_states_mass_mₑ": 16, "effective_density_of_conduction_states_at_300_K_per_cm3": 1.7e+21, "conduction_bottom_at": "zone-boundary point k = (0.5, 0, 0.5)", "distance_to_the_next_conduction_band_of_its_spin_eV": 0.03, "distance_to_the_conduction_bottom_of_the_other_spin_eV": 0.03, "hole_mass_mₑ": 8.2, "hole_masses_by_direction_mₑ": {"along a": 2.9, "at 3° from c": "over 50", "normal to the ac plane": "over 50"}, "hole_density_of_states_mass_mₑ": 9.6, "effective_density_of_valence_states_at_300_K_per_cm3": 7.4e+20, "valence_top_at": "zone-boundary point k = (0, 0.5, 0.5)", "distance_to_the_next_valence_band_of_its_spin_eV": 0.22, "distance_to_the_valence_top_of_the_other_spin_eV": 0.04}, "ground_state": {"method": "r²SCAN", "program": "dft", "energy_above_hull_meV_per_atom": 74, "magnetic_order": "ferromagnetic", "kind_of_order_is_decided_in_this_method": false}, "notes_on_the_results": {"notes": ["Electrons, whose edge lies at the zone-boundary point k = (0.5, 0, 0.5): 6.82 mₑ along a, 6900 at 7° from c and over 14000 at 6° from the normal to the ac plane, with a harmonic mean of 20.4. Their density-of-states mass, that of one band with both spins which would hold as many carriers as all their valleys do, is 16.4 mₑ. At the edge's own wavevector, the next band of its spin lies 0.13 eV higher. Among the states within 0.1 eV of the edge, that vertical distance falls to about 0.03 eV. The other spin's edge lies about 0.03 eV higher.", "Holes, whose edge lies at the zone-boundary point k = (0, 0.5, 0.5): 2.89 mₑ along a, 61 at 3° from c and 300 normal to the ac plane, with a harmonic mean of 8.20. Their density-of-states mass, that of one band with both spins which would hold as many carriers as all their valleys do, is 9.57 mₑ. At the edge's own wavevector, the next band of its spin lies 0.43 eV lower. Among the states within 0.1 eV of the edge, that vertical distance falls to about 0.22 eV. The other spin's edge lies about 0.04 eV lower.", "The gap of these bands, 1.05 eV, is well under HSE06's, 3.20, but HSE06 can overstate the gaps of such compounds, so either may be the nearer.", "The conduction band may be cerium's 4f, which r²SCAN misplaces.", "The remaining notes are on the crystal's structure and ground state.", "The magnetic order is undecided, since the lowest states are too close to rank with confidence.", "Without a U, the gap in r²SCAN of a compound with moments on an open d shell can be several times too narrow."], "on_the_method": {"known_error": "We have no test on magnets or on bands as narrow as its electrons' and holes', whose masses depend strongly on the functional, and whose real carriers often hop as small polarons."}}, "run_times": {"this_property": ["r²SCAN single point with band energies, 4 runs (12 atoms, 224 k-points, spin-polarised): from 33 s (bands at 141 k-points) to 49 s (bands at 320 k-points) on 16 vCPUs (Intel Xeon), summing to 2.7 min.", "BoltzTraP2, band interpolation and Boltzmann transport (12 atoms, 15 bands, 401 irreducible k-points): 9 s on 4 vCPUs (AMD EPYC).", "Together these used 44 vCPU-minutes."]}}